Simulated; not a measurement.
{"formula": "Ca6NpO8", "space_group": "Fm-3m", "property": "Mössbauer parameters", "of": {"nucleus": "237Np"}, "method": {"name": "r²SCAN", "program": "dft", "known_error": "In our tests its isomer shifts missed 6 measured ones by 6 mm/s on average, of a range of 92."}, "notes": ["The parameters are for atoms at rest. They are calculated with harder PAW data than usual. Velocities are for the γ ray of 59.54 keV. They are calculated without the U, on the structure and in the magnetic order that r²SCAN+U gave.", "The isomer shift is against NpAl₂, from the density at the nucleus by a straight line that is fitted to the measured shifts of 6 sites. So few sites, of which only one is in a metal, make the known error itself unsure. The one of Np(VI) was missed by 16 mm/s when it was left out of the fit.", "The remaining notes are on the crystal's structure and ground state.", "The ground state's moments on neptunium are the spins alone, without the orbital moments that spin–orbit coupling brings. The real moments on neptunium, and their order, may be quite different, or they may vanish.", "With spin–orbit coupling a gap in r²SCAN+U is usually too narrow, so it needn't be nearer the real one than the gap without.", "r²SCAN+U can choose the wrong magnetic order, or give one to a crystal that really has none."], "caution": "The crystal's structure or ground state is in some doubt; see the notes after the results.", "values": {"sites": {"Np": {"isomer_shift_mm_per_s": -13, "quadrupole_coupling_mm_per_s": 0}}}, "structure": {"cell": {"a": 9.679}, "sites": [["Ca", "24d", 0, 0.25, 0.25], ["Np", "4a", 0, 0, 0], ["O", "8c", 0.25, 0.25, 0.25], ["O", "24e", 0.2302, 0, 0]], "relaxed_in": "r²SCAN+U (U = 1 eV on Np)", "starting_structure": "a calculated one from the Alexandria database"}, "ground_state": {"method": "r²SCAN+U", "program": "dft", "energy_above_hull_meV_per_atom": 77, "magnetic_order": "ferromagnetic", "kind_of_order_is_decided_in_this_method": false}, "notes_on_the_results": {"notes": ["No hyperfine field is given, since at Np it usually comes mostly from the 5f electrons' orbital moment, which needs spin–orbit coupling.", "The remaining notes are on the crystal's structure and ground state.", "The magnetic order is undecided, since the lowest states are too close to rank with confidence.", "The gap depends on the order: in r²SCAN+U and on the same k-points, another state, with opposed spins and no net moment, has a gap that is 0.08 eV wider.", "The electrons with a U may settle in several states, and this is the lowest that a search found in this cell."]}, "run_times": {"this_property": ["r²SCAN single point, 2 runs (15 atoms, spin-polarised): 14 s (4×4×4 k-mesh) and 23 s (6×6×6 k-mesh) on 4 vCPUs (AMD EPYC).", "r²SCAN single point with electric field gradients (15 atoms, 6×6×6 k-mesh, spin-polarised, 800 eV cutoff): 46 s on 4 vCPUs (AMD EPYC).", "Together these used 5.5 vCPU-minutes."]}}